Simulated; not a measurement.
{"formula": "K3Ba2PaO6", "space_group": "C2/m", "property": "spin–orbit splittings at the band edges", "method": {"name": "r²SCAN with spin–orbit coupling", "program": "dft", "known_error": "In our tests on 11 semiconductors with no atom heavier than tellurium, r²SCAN's split-off energies were typically 5% under the measured ones (in Carrier and Wei, arXiv:cond-mat/0403409), while its gaps are usually too narrow, and its spin splittings have had only one test against measurement (Sakano et al., arXiv:1205.3005)."}, "notes": ["The bands, and so the gap, were made self-consistent with spin–orbit coupling, with no atom moved.", "The crystal has an inversion, which with time reversal keeps every level twofold, so no band's spins are split.", "Coordinates of k are in the reciprocal axes of the conventional cell.", "The remaining notes are on the crystal's structure and ground state.", "Few compounds of Pa have been made, so a missing competing phase is likelier than usual.", "Where empty 5f levels set the gap, that in r²SCAN can be far narrower than a hybrid functional's, and we haven't tested it against measurement.", "With spin–orbit coupling a gap in r²SCAN is usually too narrow, so it needn't be nearer the real one than the gap without."], "values": {"r²SCAN_gap_without_the_coupling_eV": 3.75, "r²SCAN_gap_with_the_coupling_eV": 3.55, "valence_top_at": "zone-boundary point k = (0.5, 0.5, −0.5)", "conduction_bottom_at": "near k = (0.67, 0, −0.33)", "valence_spin_splitting_meV": 0, "valence_spin_splitting_coefficient_α_eV_Å": 0, "conduction_spin_splitting_meV": 0, "conduction_spin_splitting_coefficient_α_eV_Å": 0}, "structure": {"cell": {"a": 6.607, "b": 11.47, "c": 6.577, "beta": 109.8}, "sites": [["K", "2a", 0, 0, 0], ["K", "4g", 0, 0.3404, 0], ["Ba", "4h", 0, 0.1672, 0.5], ["Pa", "2d", 0, 0.5, 0.5], ["O", "4i", 0.285, 0, 0.694], ["O", "8j", 0.2055, 0.3606, 0.699]], "relaxed_in": "r²SCAN", "starting_structure": "a calculated one from the Alexandria database"}, "ground_state": {"method": "r²SCAN", "program": "dft", "energy_above_hull_meV_per_atom": 0, "magnetic_order": "none"}, "notes_on_the_results": {"notes": ["Without the coupling, the valence edge at the zone-boundary point k = (0.5, 0.5, −0.5) has three levels within 296 meV. With it, the second pair of levels there lies 227 meV lower than the first, and the third 497 meV lower. The closest fit to one threefold level has a split-off energy of 325 meV. That doesn't count as a value, since without the coupling another level lies only 25 meV beyond them, and may be among those pairs.", "Without the coupling, the conduction edge isn't a threefold level that lies clear of the other bands, so it gets no split-off energy."]}, "run_times": {"this_property": ["r²SCAN+SOC single point with band energies (12 atoms, 36 k-points, with a search for the band edges over many further k-points): 24 s on 16 vCPUs (Intel Xeon)."]}}